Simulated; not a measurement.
{"formula": "TiAg4", "space_group": "I4/m", "property": "magnetocrystalline anisotropy and orbital moments", "method": {"name": "r²SCAN with spin–orbit coupling, in the projected form, by second variation, summed by tetrahedra", "program": "dft", "known_error": "On 20 ferromagnetic metals in our tests, given their measured structures and orders, it had the measured easy direction for 16 and the anisotropy constant within a factor of two for 10, but another order can reverse its sign. r²SCAN has no unique form for spins that can tilt. On 60 random magnets with small cells, in the DFT code but with smearing, older PAW data and coarser k-meshes, the spin–orbit part in its multicollinear form, which we trust less, differed from the projected form's by a median of 21%, and had the other sign for 6. In the projected form, second variation came within 10% of self-consistent runs for 56 of the 58 of those that had both."}, "notes": ["The anisotropy is for 0 K, and includes the dipolar energy. We haven't tested the orbital moments against measurements.", "The remaining notes are on the crystal's structure and ground state.", "r²SCAN can give a metal moments that are too large, or that the real one lacks, and can choose the wrong order."], "caution": "The crystal's structure or ground state is in some doubt; see the notes after the results.", "structure": {"cell": {"a": 6.495, "c": 4.03}, "sites": [["Ti", "2a", 0, 0, 0], ["Ag", "8h", 0.2021, 0.3973, 0]], "relaxed_in": "r²SCAN", "starting_structure": "a calculated one from the Open Quantum Materials Database"}, "values": {"anisotropy_constant_MJ_per_m3": 0.065, "anisotropy_energy_meV_per_magnetic_atom": 0.034, "easy_axis": "c", "direction_is_clear_of_the_k_point_error": true, "orbital_moments_μB": {"spins along c": {"Ti": -0.001}, "spins along a": {"Ti": 0.009}}}, "ground_state": {"method": "r²SCAN", "program": "dft", "energy_above_hull_meV_per_atom": 72, "magnetic_order": "antiferromagnetic"}, "notes_on_the_results": {"notes": ["In the calculated order, spins are parallel out to 4.03 Å, and opposed in all of the Ti–Ti pairs at 5.02 Å and in none at 6.49 Å. The real crystal's pattern can be another.", "Spin–orbit coupling is added to the collinear state by second variation. In r²SCAN the spin moments within atomic spheres are Ti ±1.02 μB.", "The easy axis is c. Spins at right angles to it, along a, cost 0.0343 meV per magnetic atom more, so K = 0.065 MJ/m³, to within about 0.003 from the k-points and how they are summed.", "In meV per magnetic atom, the energy along a less that along c is made of +0.0308 from spin–orbit coupling in second variation with smearing, −0.0001 from removing the smearing and +0.0036 from the dipolar fields between the atoms (without a sample's shape). Half the change in each element's spin–orbit energy is Ti +0.0023, Ag +0.0291. That splits what two elements cause together equally between them, and would add up to the first part if second order were exact.", "Orbital moments are means over a site's atoms, projected on orthogonalised (Löwdin) atomic orbitals, in second variation, and positive where parallel to the atom's spin.", "The dipolar part is summed over the spin density of the run without spin–orbit coupling. It leaves out each atom's field on itself, taking an atom to be all the points that lie nearest to it. With touching spheres as the atoms, it would be +0.0035 meV per magnetic atom, in place of +0.0036.", "In its projected form, r²SCAN sees the spin density only along the direction that is being tested, so a tilt of the spins away from that direction has no exchange field.", "The finest k-mesh has 1,728 points. The directions' energies are summed on it by tetrahedra, which have no smearing but converge more slowly with the k-mesh. The density, the spin and orbital moments and the elements' shares have a Gaussian smearing of 0.1 eV. The PAW data and the cutoff, of 462 eV, are the defaults of the DFT code.", "The remaining notes are on the crystal's structure and ground state.", "Learned potentials relaxed some other structures of this formula and put them higher, and DFT didn't calculate them, so one may still be lower."]}, "run_times": {"this_property": ["r²SCAN single point (10 atoms, 216 k-points, spin-polarised): 30 s on 4 vCPUs (Intel Xeon).", "NumPy and SciPy, dipolar sum over the spin density: 8 s on 4 vCPUs (Intel Xeon).", "r²SCAN single point with force-theorem magnetic anisotropy, continued from the converged state (10 atoms, 216 k-points, 1,728-point k-mesh for the non-self-consistent bands, spin-polarised): 8.5 min on 4 vCPUs (Intel Xeon).", "Together these used 37 vCPU-minutes."]}}